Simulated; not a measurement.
{"material": "amorphous Ge₅₀Si₁₁Te₃₉", "nominal_atomic_percent": {"Ge": 50.0, "Si": 11.0, "Te": 39.0}, "how_its_cells_were_made": "A learned potential (a NEP) cooled 6 melts of about 100 atoms (starting temperature 1200 K) at 0.7 K/ps, under 0.3 GPa, and another, PET-MAD, annealed them. VASP, in r²SCAN+rVV10 without spin, then relaxed each glass's atoms and volume at 0 K. The melts were cooled under a load, which was chosen to bring six trial glasses near their measured densities. So fast a quench leaves more disorder than a real glass has, and the composition may really crystallise or unmix.", "cells": 6, "density": {"method": "The volume that VASP's r²SCAN+rVV10 gave after the learned potential's quench.", "known_error": "It was about 4% under the measured density in 32 chalcogenide glasses and films.", "g_per_cm3": 5.13}, "thermal_conductivity": {"method": "Calculated by the harmonic theory of Allen and Feldman, in r²SCAN+rVV10 without spin, by our plane-wave PAW DFT code. That relaxed each cell's atoms again at its volume, to 0.003 eV/Å, and found its force constants by perturbation theory, at 300 eV and Γ. They were interpolated to 4×4×4 wavevectors, with the long-ranged forces of the Born charges. Those forces are left out in cells 1, 3, 4 and 6, where the filled and empty levels at that k-point, which may be a defect's, lie within 0.5 eV, and the levels there are smeared by 0.05 eV. A mode's diffusivity sums its couplings to the others by the heat flux, and we gave that sum's delta function a Gaussian's standard deviation of 0.4 to 0.42 meV, which is four spacings of the lower half of the modes. The modes have Bose–Einstein statistics, and the structure is frozen at every temperature. Anharmonicity, the long free paths of sound waves, any electrons' heat and a film's interfaces are left out.", "known_error": "It usually reads low, and it failed its check on changes. For about 35 chalcogenide glasses and films at room temperature, it gave a median of about 0.75 of the measured value, and 0.6 to 1.15 for eight in ten. Most bulk selenides read about 0.7, as did Ge₂Sb₂Te₅, the best-measured film, while one laboratory's films and two Te-rich glasses mostly read high. It followed the changes among bulk Ge–Ga–Se glasses, but among like tellurides it did worse than assuming none. Other temperatures are unchecked, and many such glasses soften or crystallise below 600 K.", "numerical_tests": "In tests on about ten chalcogenide cells, another k-point moved the value at 300 K by up to 4%, and the recommended 500 eV by about 1% at most. Leaving out the Born charges' forces lowered it by 2 to 6%. VASP's force constants, with our own sum, gave 7% more in one cell. Twice the atoms moved GeSe₂'s by −1 ± 3%.", "at_300_k_w_per_m_k": 0.177, "its_standard_error_over_the_cells": 0.004, "by_cell_at_300_k_w_per_m_k": {"1": 0.162, "2": 0.165, "3": 0.186, "4": 0.18, "5": 0.188, "6": 0.18}, "thermal_diffusivity_at_300_k_mm2_per_s": 0.131, "by_temperature_w_per_m_k": {"100 K": 0.159, "150 K": 0.169, "200 K": 0.174, "250 K": 0.176, "300 K": 0.177, "400 K": 0.178, "500 K": 0.179, "600 K": 0.179}}, "minimum_thermal_conductivity": {"method": "Cahill and Pohl's formula, for comparison, with the speeds of sound from Voigt's averages of VASP's r²SCAN+rVV10 elastic constants. For those a learned potential proposed how the ions follow a strain.", "known_error": "It reads high. For about 35 chalcogenides, the value at 300 K was a median 1.3 times the measured one, and 1.1 to 2.1 for eight in ten. Such cells' Young's moduli average about 14% under the measured ones, so the speeds are probably a little low.", "longitudinal_and_transverse_speeds_km_per_s": [3.08, 1.73], "at_300_k_w_per_m_k": 0.38, "at_high_temperature_w_per_m_k": 0.39}, "thermodynamics": {"method": "Our harmonic sums over the same r²SCAN+rVV10 modes of our DFT code, at constant volume.", "known_error": "They weren't checked against measurements. They leave out anharmonicity, expansion, the glass transition and the configurational entropy.", "heat_capacity_j_per_g_k": {"100 K": 0.193, "150 K": 0.229, "200 K": 0.248, "250 K": 0.258, "300 K": 0.264, "400 K": 0.27, "500 K": 0.274, "600 K": 0.276}, "vibrational_entropy_at_300_k_j_per_k_and_mole_of_atoms": 40.2, "zero_point_energy_mev_per_atom": 27.7}, "vibrations": {"method": "Our sums over the same harmonic r²SCAN+rVV10 modes and Allen–Feldman diffusivities of our DFT code, with the cells pooled. A participation ratio is 1 where all atoms share a mode's energy equally.", "known_error": "They weren't checked against measurements. In four cells of various glasses, VASP's wavenumbers agreed within about 5 cm⁻¹ (root mean square). So small a cell describes the lowest band poorly, and overstates a localised mode's participation ratio.", "columns": ["per cent of the modes", "their mean diffusivity in mm²/s", "per cent of the conductivity at 300 K", "their mean participation ratio at Γ", "per cent of the infrared intensity at Γ, by the Born charges of cells 2 and 5"], "by_wavenumber_per_cm": {"0 to 50": [13.5, 0.329, 36.1, 0.32, 4.1], "50 to 100": [29.9, 0.188, 45.1, 0.43, 14.1], "100 to 150": [13.2, 0.091, 9.4, 0.28, 20.8], "150 to 200": [15.5, 0.05, 6.0, 0.2, 25.1], "200 to 250": [12.7, 0.028, 2.6, 0.14, 12.3], "250 to 300": [5.4, 0.01, 0.4, 0.07, 4.1], "300 to 350": [3.6, 0.007, 0.2, 0.04, 10.3], "350 to 400": [4.7, 0.007, 0.2, 0.04, 8.2], "400 to 450": [1.1, 0.003, 0.0, 0.03, 0.8], "450 to 500": [0.6, 0.001, 0.0, 0.03, 0.2]}}, "run_times": ["r²SCAN+rVV10 relaxation, perturbation theory and Allen–Feldman sums in our DFT code, 4 runs (100 atoms): 649 to 988 s each on 16 vCPUs (AMD EPYC).", "r²SCAN+rVV10 relaxation, perturbation theory with a field and Allen–Feldman sums in our DFT code, 2 runs (100 atoms): 873 to 913 s each on 16 vCPUs (AMD EPYC)."]}